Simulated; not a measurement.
{"material": "Pnma NiGe(011) on P6/mmm LaCu₂(10-11)", "family": "joints between two conductors", "design": {"substrate": "LaCu2", "film": "NiGe", "fit": 1}, "method": "One abrupt interface between two stoichiometric slabs in vacuum, at 0 K, with the film strained to the substrate. Indices are on the axes of each space group's standard setting. Each crystal was relaxed beforehand in r²SCAN+rVV10 in VASP. The learned potential PET-MAD ranked its faces and endings, and with D3 chose the arrangement, and but for magnetic metals and some other magnets set the film's thinning and inner displacements and each slab's far face, which DFT holds as they are. r²SCAN+rVV10 in our DFT code (PAW, 480 eV, dipole correction) relaxed up to 6 Å on each side of the interface, and the same atoms of each slab alone, for up to three pairs of endings. The values are those of the pair with the highest work of separation less the cost of its two cuts, which is the potential's less what the bare slabs gain in DFT.", "check_against_measurements": {"summary": "The works were compared with published values for 30 pairs. The 6 pairs of solid elements, whose values rest on estimated surface energies, were 0.27 J/m² off (root mean square), but the 24 of a metal on a carbide, nitride or boride, mostly measured as liquid drops and then raised by 28% (the median by which the solid metals' calculated surface energies exceed their liquids' measured surface tensions), were 1.3 J/m² too high on average, and their differences hardly beat predicting none (1.15 against 1.26 J/m²). The work functions of 41 faces, nearly all of elements, were 0.31 eV off, and 0.11 eV too low on average. Works between other compounds, and the distance, are unchecked. About a fifth of the library was added after this comparison: most of its magnets, ordered alloys and semimetals, every crystal of over 24 atoms, and those with Pr, Nd or a noble gas.", "properties": {"work of separation": {"bar": "missed, with an error in a change of 1.18 J/m², against a bar of 0.45 and 1.44 for predicting no change", "least_change_taken_as_resolved": "1.45 J/m²"}, "contact potential": {"bar": "missed, with an error in a change of 0.41 eV, against a bar of 0.30 and 0.82 for predicting no change", "least_change_taken_as_resolved": "0.45 eV"}}}, "warnings": ["Nothing tests how far the two crystals would react in time, or whether this interface could be grown. Other faces, endings or oxygen contents can give very different values."], "caution": "Some of these results are doubtful; see the notes after them.", "substrate": {"formula": "LaCu2", "space_group": "P6/mmm", "lattice_lengths_A": [4.283, 4.283, 3.848], "face": "(10-11)", "cells_in_the_ending": 1, "outer_planes_before_relaxing": "Cu, La at 0.4 Å, Cu at 0.9 Å, Cu at 2.7 Å", "on_the_relaxed_bare_face": "each element's outermost atom lies at a depth of 0.0 Å for Cu and 0.1 Å for La", "bare_work_function_eV": 3.12}, "film": {"formula": "NiGe", "space_group": "Pnma", "lattice_lengths_A": [5.315, 3.426, 5.777], "face": "(011)", "cells_in_the_ending": 1, "outer_planes_before_relaxing": "Ge₂, Ni₂ at 0.8 Å, Ni₂ at 1.2 Å, Ge₂ at 2.0 Å", "on_the_relaxed_bare_face": "each element's outermost atom lies at a depth of 0.0 Å for Ge and 0.9 Å for Ni", "note": "The lattice lengths are the unstrained crystal's, and the bare levels the strained film's.", "bare_work_function_eV": 4.82}, "fit": "2 cells of NiGe(011) on 3 of LaCu₂(10-11), with [1-11] along [1-10-1], in 68.7 Å² and 109 atoms; the film is strained by +0.6% and −4.3% in the plane and +1.7% along its normal", "values": {"work_of_separation_J_per_m2": 2.89, "shortest_distance_across_A": 2.38, "contact_potential_eV": 1.71}, "standard_errors": {}, "definitions": {"work_of_separation_J_per_m2": "The energy to part the interface into two relaxed slabs, with the film still strained.", "shortest_distance_across_A": "The shortest distance between an atom of the substrate and one of the film.", "contact_potential_eV": "The film's work function less the substrate's, on the bare faces that join."}, "search": ["the learned potential PET-MAD, with D3's dispersion, relaxed 32 placings, and has a work of separation of 3.09 J/m² for this one", "LaCu₂ ends, before relaxing and in one cell of its face, in Cu, La at 0.4 Å, Cu at 0.9 Å, Cu at 2.7 Å", "NiGe ends, before relaxing and in one cell of its face, in Ge₂, Ni₂ at 0.8 Å, Ni₂ at 1.2 Å, Ge₂ at 2.0 Å"], "other_endings": [], "bonding": "shortest distance across 2.38 Å (Ge–Cu, the film's atom first); contacts within 1.17 times their covalent radii and 0.7 Å of both atoms' shortest: Ge–Cu 11.6 per nm² at 2.38–2.60 Å, Ni–Cu 2.9 per nm² at 2.73–2.74 Å, Ni–La 10.2 per nm² at 2.79–3.21 Å, Ge–La 4.4 per nm² at 3.04–3.39 Å", "structure": {"cell_A": [[6.425, 5.345, 0.0], [-6.425, 5.345, 0.0], [0.0, 0.0, 38.4]], "symbols": "Cu La Cu Cu La Cu Cu La Cu Cu La Cu Cu La Cu Cu La Cu Cu La Cu Cu La Cu Cu La Cu Cu La Cu Cu La Cu Cu La Cu Cu La Cu Cu La Cu Cu La Cu Ge Ge Ni Ni Ni Ni Ge Ge Ge Ge Ni Ni Ni Ni Ge Ge Ge Ge Ni Ni Ni Ni Ge Ge Ge Ge Ni Ni Ni Ni Ge Ge Ge Ge Ni Ni Ni Ni Ge Ge Ge Ge Ni Ni Ni Ni Ge Ge Ge Ge Ni Ni Ni Ni Ge Ge Ge Ge Ni Ni Ni Ni Ge Ge", "substrate_atoms": 45, "positions_from_the_learned_potential_A": [[-0.01, 7.65, 7.58], [2.14, 5.48, 7.7], [2.13, 8.6, 8.19], [-4.28, 5.21, 9.78], [-0.0, 8.28, 10.41], [2.14, 6.07, 10.71], [2.14, 7.78, 12.54], [0.0, 5.54, 12.98], [0.0, 8.64, 13.43], [0.16, 10.1, 15.59], [2.15, 7.72, 15.34], [-0.06, 5.82, 16.32], [-0.09, 8.31, 17.5], [-2.14, 5.99, 18.54], [-4.28, 4.13, 17.49], [2.13, 2.3, 7.58], [-2.15, 5.48, 7.7], [-2.15, 8.6, 8.19], [4.28, 5.21, 9.78], [2.14, 2.94, 10.41], [-2.14, 6.07, 10.71], [-2.14, 7.78, 12.54], [-4.28, 5.54, 12.98], [2.14, 3.3, 13.43], [2.13, 4.75, 15.57], [-2.06, 8.03, 15.41], [-4.27, 6.13, 16.16], [2.15, 2.92, 17.36], [0.05, 0.69, 18.55], [4.13, 4.06, 18.19], [-2.15, 2.3, 7.58], [-0.01, 0.13, 7.7], [-0.01, 3.25, 8.19], [0.0, 5.21, 9.78], [-2.14, 2.94, 10.41], [0.0, 0.73, 10.71], [-0.0, 2.44, 12.54], [4.28, 5.54, 12.98], [-2.14, 3.3, 13.43], [-2.29, 4.75, 15.59], [-0.09, 2.65, 15.42], [4.33, 5.77, 16.38], [-2.06, 2.92, 17.55], [2.1, 6.39, 18.54], [0.17, 4.09, 18.11], [-2.68, 5.75, 30.82], [0.53, 1.22, 30.82], [5.68, 4.83, 29.95], [2.47, 7.48, 29.95], [-4.6, 4.91, 29.68], [-1.39, 2.06, 29.68], [-2.67, 3.81, 28.93], [0.54, 8.5, 28.93], [5.38, 5.86, 27.9], [-4.26, 6.45, 27.9], [-5.59, 4.75, 27.06], [-2.37, 7.55, 27.06], [-2.93, 4.84, 26.73], [0.28, 2.12, 26.73], [-1.04, 9.14, 25.85], [2.18, 8.51, 25.85], [-5.78, 5.86, 24.96], [-2.6, 6.51, 24.96], [-3.88, 4.8, 24.1], [-0.7, 7.52, 24.07], [5.19, 4.88, 23.74], [1.96, 2.14, 23.73], [0.68, 9.1, 23.01], [-2.58, 3.16, 22.97], [-4.24, 5.84, 21.96], [-1.1, 1.12, 21.88], [4.08, 4.76, 20.83], [0.93, 7.57, 21.16], [0.24, 10.15, 21.03], [-2.94, 7.45, 20.89], [-4.23, 3.93, 19.93], [-0.86, 8.45, 19.89], [3.74, 5.75, 30.82], [0.53, 6.56, 30.82], [-0.74, 4.83, 29.95], [2.47, 2.13, 29.95], [1.82, 4.91, 29.68], [-1.39, 7.4, 29.68], [3.75, 3.81, 28.93], [0.54, 3.15, 28.93], [-1.05, 5.86, 27.9], [2.16, 6.45, 27.9], [0.84, 4.75, 27.06], [-2.37, 2.21, 27.06], [3.49, 4.84, 26.73], [0.28, 7.47, 26.73], [-1.04, 3.8, 25.85], [2.18, 3.17, 25.85], [0.61, 5.83, 24.96], [3.85, 6.45, 24.96], [2.51, 4.79, 24.07], [-0.68, 2.17, 24.05], [-1.27, 4.88, 23.78], [1.97, 7.38, 23.76], [0.61, 3.82, 22.86], [3.85, 3.26, 22.84], [2.21, 5.76, 21.87], [-0.98, 6.48, 21.91], [-2.33, 4.76, 21.22], [0.85, 2.19, 21.15], [0.29, 4.84, 20.74], [3.43, 7.51, 20.9], [2.13, 3.58, 19.72], [-1.12, 3.17, 19.93]], "relaxed_positions_A": [[-0.01, 7.65, 7.58], [2.14, 5.48, 7.7], [2.13, 8.6, 8.19], [-4.28, 5.21, 9.78], [-0.0, 8.28, 10.41], [2.14, 6.07, 10.71], [2.14, 7.78, 12.54], [0.0, 5.54, 12.98], [0.0, 8.64, 13.43], [0.17, 10.09, 15.62], [2.16, 7.74, 15.37], [-0.04, 5.74, 16.34], [-0.08, 8.3, 17.54], [-2.15, 5.97, 18.59], [-4.27, 4.12, 17.53], [2.13, 2.3, 7.58], [-2.15, 5.48, 7.7], [-2.15, 8.6, 8.19], [4.28, 5.21, 9.78], [2.14, 2.94, 10.41], [-2.14, 6.07, 10.71], [-2.14, 7.78, 12.54], [-4.28, 5.54, 12.98], [2.14, 3.3, 13.43], [2.14, 4.76, 15.51], [-2.02, 8.02, 15.45], [-4.27, 6.13, 16.18], [2.16, 2.98, 17.34], [0.09, 0.69, 18.59], [4.15, 4.03, 18.29], [-2.15, 2.3, 7.58], [-0.01, 0.13, 7.7], [-0.01, 3.25, 8.19], [0.0, 5.21, 9.78], [-2.14, 2.94, 10.41], [0.0, 0.73, 10.71], [0.0, 2.44, 12.54], [4.28, 5.54, 12.98], [-2.14, 3.3, 13.43], [-2.29, 4.74, 15.61], [-0.12, 2.65, 15.45], [4.33, 5.7, 16.42], [-2.06, 2.89, 17.59], [2.09, 6.33, 18.59], [0.15, 4.04, 18.17], [-2.7, 5.74, 30.92], [0.51, 1.21, 30.91], [5.66, 4.82, 30.04], [2.45, 7.47, 30.04], [-4.62, 4.9, 29.77], [-1.41, 2.05, 29.78], [-2.69, 3.8, 29.02], [0.52, 8.49, 29.02], [5.36, 5.85, 27.99], [-4.28, 6.44, 27.99], [-5.6, 4.74, 27.15], [-2.39, 7.55, 27.15], [-2.95, 4.83, 26.82], [0.26, 2.11, 26.82], [-1.05, 9.13, 25.94], [2.16, 8.5, 25.94], [-5.82, 5.85, 25.04], [-2.62, 6.5, 25.03], [-3.91, 4.79, 24.19], [-0.71, 7.49, 24.15], [5.15, 4.87, 23.83], [1.93, 2.13, 23.82], [0.64, 9.1, 23.09], [-2.61, 3.16, 23.04], [-4.24, 5.82, 22.02], [-1.1, 1.12, 21.95], [4.08, 4.74, 20.93], [0.94, 7.57, 21.21], [0.24, 10.14, 21.09], [-2.92, 7.44, 20.96], [-4.23, 3.92, 19.97], [-0.87, 8.44, 19.97], [3.72, 5.74, 30.92], [0.51, 6.55, 30.91], [-0.76, 4.82, 30.04], [2.45, 2.12, 30.04], [1.81, 4.9, 29.77], [-1.41, 7.39, 29.78], [3.73, 3.8, 29.02], [0.52, 3.14, 29.02], [-1.07, 5.85, 27.99], [2.14, 6.44, 27.99], [0.82, 4.74, 27.15], [-2.39, 2.2, 27.15], [3.48, 4.83, 26.82], [0.26, 7.46, 26.82], [-1.05, 3.79, 25.94], [2.16, 3.16, 25.94], [0.59, 5.81, 25.04], [3.82, 6.46, 25.04], [2.49, 4.79, 24.14], [-0.71, 2.17, 24.13], [-1.3, 4.87, 23.86], [1.93, 7.38, 23.84], [0.59, 3.81, 22.94], [3.83, 3.23, 22.95], [2.21, 5.76, 21.93], [-0.96, 6.45, 21.98], [-2.31, 4.75, 21.27], [0.86, 2.17, 21.21], [0.32, 4.81, 20.79], [3.44, 7.53, 20.96], [2.14, 3.52, 19.75], [-1.1, 3.15, 19.99]], "largest_force_eV_per_A": 0.018}, "notes_on_the_results": {"warnings": ["The joined cell has rearranged, moving an atom of Cu in LaCu₂ by 1.6 Å, and another search could end elsewhere."]}, "run_times": ["structure search with the learned potential PET-MAD and D3 (109 atoms): 270 s on 16 vCPUs (AMD EPYC).", "r²SCAN+rVV10 relaxation of a slab in our DFT code, 3 runs (45 to 109 atoms): 50 to 196 s each on 16 vCPUs (AMD EPYC, Intel Xeon).", "r²SCAN+rVV10 single point of a slab in our DFT code, 3 runs (45 to 109 atoms): 48 to 241 s each on 16 vCPUs (AMD EPYC)."]}